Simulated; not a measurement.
{"formula": "AgInS2", "space_group": "R3m", "property": "electric field gradients and quadrupole couplings", "method": {"name": "r²SCAN", "program": "dft", "known_error": "In our tests on 74 crystals, 83 quadrupole couplings of various elements lay typically 10% from the measured ones, and within 25% four times in five, though small ones can be far off."}, "notes": ["The gradients are for atoms at rest. Vzz is the tensor's principal value of largest size. A coupling is the size of eQVzz/h, for the isotope's tabulated quadrupole moment Q (Stone, IAEA, INDC(NDS)-0833, 2021). A site's number counts its element's sites in the structure's order.", "Spin–orbit coupling is left out, which can move the gradients at and beside In. In our tests it moved some heavy elements' by next to nothing, and Bi's in Bi₂Se₃ by over half.", "The remaining notes are on the crystal's structure and ground state.", "r²SCAN puts Cu's and Ag's filled d levels too high, so such a compound's gap is typically 0.6 to 1.1 eV too narrow, and can close."], "values": {"sites": {"Ag": {"Vzz_1e21_V_per_m2": -9.02, "asymmetry": 0.0}, "In": {"Vzz_1e21_V_per_m2": 2.14, "asymmetry": 0.0, "Vzz_axis": "along c", "isotope": "115In", "quadrupole_coupling_size_MHz": 40.0, "highest_NQR_line_MHz": 6.67}, "S1": {"Vzz_1e21_V_per_m2": -0.48, "asymmetry": 0.0, "isotope": "33S", "quadrupole_coupling_size_MHz": 0.806, "highest_NQR_line_MHz": 0.403}, "S2": {"Vzz_1e21_V_per_m2": 0.79, "asymmetry": 0.0, "isotope": "33S", "quadrupole_coupling_size_MHz": 1.32, "highest_NQR_line_MHz": 0.659}}}, "structure": {"cell": {"a": 3.825, "c": 20.758}, "sites": [["Ag", "3a", 0, 0, 0], ["In", "3a", 0, 0, 0.1519], ["S", "3a", 0, 0, 0.4098], ["S", "3a", 0, 0, 0.8832]], "relaxed_in": "r²SCAN", "starting_structure": "a calculated one from the Materials Project"}, "ground_state": {"method": "r²SCAN", "program": "dft", "energy_above_hull_meV_per_atom": 59, "magnetic_order": "none"}, "notes_on_the_results": {"notes": ["By Löwdin's projections, In's p orbital along the axis of Vzz holds 0.54 electrons, and the two across it 0.51 each on average. These counts move charge from anions to cations, so they compare only between sites with like neighbours, and to about 0.03 electron. In our tests an imbalance of under 0.2 electron followed the gradient poorly.", "The remaining notes are on the crystal's structure and ground state.", "The crystal lies 59 meV per atom above another structure of this formula, a measured one (COD 1509402) in space group I-42d."]}, "run_times": {"this_property": ["r²SCAN single point with electric field gradients (4 atoms, 500 k-points): 7 s on 4 vCPUs (AMD EPYC).", "r²SCAN single point (4 atoms, 500 k-points): 7 s on 4 vCPUs (AMD EPYC).", "Together these used 56 vCPU-seconds."]}}